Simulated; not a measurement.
{"film": "amorphous InGaZnO₄ of low density (5.53 g/cm³)", "atoms_in_a_cell": {"In": 24, "Ga": 24, "Zn": 24, "O": 96}, "method": "Plane-wave PAW calculations in our DFT code, on periodic amorphous cells of about 72 metal atoms, which a learned potential quenched and r²SCAN relaxed. The other methods are single points there, and the nuclei are at rest. DD-PBE0 has 1/ε∞ of exact exchange, and HISS is a double range-separated hybrid. DD-RSH-CAM has Thomas and Fermi's range here, counting the d shells, which isn't fitted to ε(q) as the published method's is. In the gaps that share is 0.292 and that range 1.27 Å⁻¹, while for ε∞ DD-PBE0's share is 1.11 over r²SCAN's ε∞ of the cell. The structures are from the one k-point (¼, ¼, ¼), and the levels and masses from a 2×2×2 mesh that includes Γ. Permittivities are by perturbation theory, with the field on a shifted 2×2×2 mesh. The middle of the smooth cutoff is at 540 eV, or 510 in the hybrids and 570 in TASK, and the ageing's trials were at 330.", "film's_making": "The film is modelled by 8 cubic, periodic and stoichiometric cells of 168 atoms, with no surface and no hydrogen of their own. A learned potential cooled each from a melt, at 10 K/ps from 1,900 to 700 K, in a swollen box that it then released, which left it less dense, with wider voids. r²SCAN relaxed the cells to zero pressure, though a cube keeps a shear stress of about 1 GPa, and aged them: it put a vacancy (neutral, and +2) or a proton at each O, or a hydride beside each metal atom, relaxed, undid that and relaxed again, and kept any form that was over 0.04 eV lower with no O–O or metal–metal bond. A wider search can still find lower ones. A sputtered or ALD film isn't made so, and its structure may differ.", "definitions": "The gap is from the highest filled level to the lowest empty one. The former is a localised tail state, so it isn't a Tauc gap. An edge's zero is the electrostatic potential within 0.5 Å of the O nuclei, less the free atom's, as a mean. It depends on the PAW datasets, so only changes between films in one method mean anything. Those aren't band offsets, since the zero moves with O's neighbours, as a core level does. The mass is the mean of three at the conduction band's minimum, with no carriers. The ions' part is harmonic and at fixed strain, and one soft mode can raise it greatly, so a film's is its cells' median. A metal atom is bonded to each O within 2.65 Å for In, 2.4 for Ga and 2.5 for Zn. The number of atoms that a state is spread over is the inverse of the sum of their shares' squares. Bragg strength is the mean of the three largest |⟨exp(ik·r)⟩|², and crystal-like atoms are counted by Steinhardt's q₆, each for the more ordered of the cations and the anions. A cell that passed 0.35 or 25% was dropped.", "known_errors": "In one cell of InGaZnO₄, Γ alone gave gaps within 0.05 eV (1.1%) of this mesh's in r²SCAN, TASK, HSE06, PBE0, DD-RSH-CAM and G₀W₀, and finer meshes raised r²SCAN's ε∞ by 0.4%. G₀W₀'s gap there, at Γ, was 21% wider from HSE06 than from r²SCAN. Before any ageing, eight cells of InGaZnO₄ that were three times as large had mean gaps at Γ 11 ± 4% narrower in r²SCAN and 7 ± 2% in HSE06 than eight of this size (with standard errors). So the gap isn't converged in size, probably since a larger cell holds a deeper tail state. In r²SCAN those cells were 1.3 ± 0.8% denser, and their mean bonds 0.1 to 0.2% longer. For ten cells drawn at random across the films, r²SCAN in VASP (at 600 eV, with its own PAW datasets) gave gaps at Γ 1.2 to 2.7% narrower than our DFT code's, and pressures of 0.8 to 1.1 GPa, which our DFT code's stiffnesses turn into 0.8 to 1.2% more volume. With harder datasets, at 750 eV and Γ alone, one of them had −0.6 GPa.", "lab_check": "Against measured films, r²SCAN's densities of InGaZnO₄, In₂O₃ and Ga₂O₃ were 2.3% off and the peaks of six bond lengths 0.9% (root mean squares), within our bars of 5 and 2%. Ten measured gaps, of eight compositions from In:Ga:Zn 1:0:1 to Ga₂O₃, were compared with the nearest of ours. On average HSE06's were 21% too narrow, which misses our bar of 15%, r²SCAN's 56%, TASK's 25% and those of G₀W₀ on r²SCAN 6%, while HISS's were 8% too wide, DD-PBE0's 9% and DD-RSH-CAM's 34%. A measured gap is an extrapolated onset, which leaves out the tail states that set these. HSE06's changes with composition were off by 18% of the measured changes (0.14 eV), within our bar of 50%. With no bar set, for InGaZnO₄ and Ga₂O₃ the root of DD-PBE0's ε∞ was 3 to 5% under the refractive index at 620 to 980 nm, and that ε∞ with the ions' part was 1 and 10% over the static permittivity. The masses and edges weren't checked.", "network_in_r²SCAN": {"percent_of_atoms_by_their_number_of_bonds": {"In": {"4": 4, "5": 52, "6": 44}, "Ga": {"4": 82, "5": 17, "6": 1}, "Zn": {"3": 4, "4": 79, "5": 17, "6": 1}, "O": {"2": 1, "3": 56, "4": 43, "5": 0}}, "bonds'_quartiles_Å": {"In–O": [2.098, 2.148, 2.214], "Ga–O": [1.834, 1.858, 1.893], "Zn–O": [1.937, 1.985, 2.044]}, "percent_of_linked_polyhedra_that_share": {"a corner": 80, "an edge": 20, "a face": 0}, "radius_of_a_cell's_widest_void_to_the_nuclei_Å": 2.8, "Bragg_strength": 0.17, "percent_of_crystal-like_atoms": 1, "mean_Bader_charges_e": {"In": 1.94, "Ga": 1.94, "Zn": 1.31, "O": -1.3}}, "edge_states_in_HSE06": {"highest_filled": {"atoms_that_it_is_spread_over": 10, "percent_on": {"In": 1, "Ga": 2, "Zn": 14, "O": 83}}, "lowest_empty": {"atoms_that_it_is_spread_over": 147, "percent_on": {"In": 23, "Ga": 12, "Zn": 14, "O": 51}}}, "warnings_on_these_values": ["permittivities: soft_polar_mode (in 8 of 8 cells)"], "values": {"gap, in eV": {"mean": {"r²SCAN": 1.37, "TASK": 2.37, "HSE06": 2.52, "HISS": 3.42, "DD-PBE0": 3.63, "DD-RSH-CAM": 4.46, "G₀W₀ on r²SCAN": 3.06}, "standard_deviation_over_cells": {"r²SCAN": 0.12, "TASK": 0.13, "HSE06": 0.11, "HISS": 0.11, "DD-PBE0": 0.11, "DD-RSH-CAM": 0.1, "G₀W₀ on r²SCAN": 0.12}}, "valence edge against a reference at the O atoms, in eV": {"mean": {"r²SCAN": -10.09, "TASK": -10.58, "HSE06": -10.95, "HISS": -11.96, "DD-PBE0": -11.67, "DD-RSH-CAM": -12.53}, "standard_deviation_over_cells": {"r²SCAN": 0.13, "TASK": 0.14, "HSE06": 0.12, "HISS": 0.13, "DD-PBE0": 0.12, "DD-RSH-CAM": 0.11}}, "conduction edge against a reference at the O atoms, in eV": {"mean": {"r²SCAN": -8.72, "TASK": -8.21, "HSE06": -8.42, "HISS": -8.54, "DD-PBE0": -8.04, "DD-RSH-CAM": -8.07}, "standard_deviation_over_cells": {"r²SCAN": 0.02, "TASK": 0.03, "HSE06": 0.02, "HISS": 0.03, "DD-PBE0": 0.02, "DD-RSH-CAM": 0.02}}, "electron's effective mass, in m₀": {"mean": {"r²SCAN": 0.254, "TASK": 0.314, "HSE06": 0.279}, "standard_deviation_over_cells": {"r²SCAN": 0.005, "TASK": 0.008, "HSE06": 0.006}}, "optical permittivity ε∞": {"mean": {"r²SCAN": 3.84, "DD-PBE0": 3.42}, "standard_deviation_over_cells": {"r²SCAN": 0.06, "DD-PBE0": 0.07}}, "ions' part of the static permittivity": {"median": {"r²SCAN": 7.6}, "standard_deviation_over_cells": {"r²SCAN": 0.6}}, "density, in g/cm³": {"mean": {"r²SCAN": 5.53}, "standard_deviation_over_cells": {"r²SCAN": 0.12}}, "mean In–O bond, in Å": {"mean": {"r²SCAN": 2.172}, "standard_deviation_over_cells": {"r²SCAN": 0.008}}, "mean Ga–O bond, in Å": {"mean": {"r²SCAN": 1.875}, "standard_deviation_over_cells": {"r²SCAN": 0.008}}, "mean Zn–O bond, in Å": {"mean": {"r²SCAN": 2.007}, "standard_deviation_over_cells": {"r²SCAN": 0.012}}, "mean number of bonds of In": {"mean": {"r²SCAN": 5.4}, "standard_deviation_over_cells": {"r²SCAN": 0.09}}, "mean number of bonds of Ga": {"mean": {"r²SCAN": 4.18}, "standard_deviation_over_cells": {"r²SCAN": 0.07}}, "mean number of bonds of Zn": {"mean": {"r²SCAN": 4.15}, "standard_deviation_over_cells": {"r²SCAN": 0.08}}, "mean number of bonds of O": {"mean": {"r²SCAN": 3.43}, "standard_deviation_over_cells": {"r²SCAN": 0.04}}}, "ageing_in_r²SCAN": {"trials": 4407, "of_which_lowered_the_cell": 44, "lower_forms_taken": 33, "each_cell's_fall_in_energy_eV": [0.8, 2.84, 0.0, 1.01, 0.68, 1.39, 0.31, 0.06], "like_trials_afterwards_at_random_sites": 192, "falls_of_over_0.04_eV_in_those": []}, "note_on_the_runs": "A run of the ageing, or of its test, holds dozens to hundreds of relaxations, of which only the longest gives the steps and atoms below. A figure in a warning there is one run's.", "run_times": ["anneals by molecular dynamics, and relaxations with a learned potential, and not DFT, 7 runs (168 atoms): 155 to 1,146 s each on one shared H100.", "r²SCAN relaxation of the atoms and the volume, in our DFT code, 19 runs (168 atoms): 8 to 16 s each on one H200.", "r²SCAN relaxations that age the cell, in our DFT code, 19 runs (167 to 169 atoms): 117 to 1,220 s each on one H200.", "permittivities by perturbation theory, in r²SCAN and then DD-PBE0, in our DFT code, 8 runs (168 atoms): 169 to 199 s each on one H200.", "single points in r²SCAN, TASK, HSE06, HISS, DD-PBE0, DD-RSH-CAM, with the search for lower states, in our DFT code, 8 runs (168 atoms): 193 to 224 s each on one H200.", "G₀W₀ on r²SCAN, in our DFT code, 8 runs (168 atoms): 38 to 44 s each on one H200.", "effective masses by perturbation theory, in r²SCAN, TASK and HSE06, in our DFT code, 8 runs (168 atoms): 22 to 39 s each on one H200.", "r²SCAN relaxations that test the cell's ageing, in our DFT code, 8 runs (167 atoms): 80 to 106 s each on one H200."]}